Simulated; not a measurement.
{"material": "amorphous Hf₆₆Ta₃₄ oxide", "family": "amorphous high-κ oxides", "design": {"base": "Hf", "second": "Ta", "second_percent": 34, "third": null, "third_percent": 0, "fourth": null, "fourth_percent": 0, "nitrogen": 0}, "nominal_atomic_percent": {"Hf": 20.82, "O": 68.45, "Ta": 10.73}, "method": "One cell of this glass, which learned potentials quenched from the melt and DFT then relaxed. One cell's values scatter about the glass's. Springs kept the hot anions from pairing. So fast a quench leaves more disorder than a real glass has, and the composition may really crystallise or unmix. VASP then calculated the cells in r²SCAN+rVV10 at one k-point, without spin. A cell counts as relaxed if no force is over 0.15 eV/Å. A learned potential proposes how the ions follow a strain or a field, and directions in which it slides are pinned. That can leave one cell's modulus a fifth too high. The moduli are Voigt's averages, an upper bound. Neighbours are counted within 1.32 times the cation's usual distance to its three nearest anions, and their means are over the cations. The mean bond length averages each kind of bond's median. The formation energy is from the elements' crystals and molecules, whose runs had their own cutoff and k-meshes, with no correction. The electrons' responses are plain r²SCAN's. The spectrum is of independent electrons on a finer mesh, with the empty bands raised by HSE06's shift. Tauc's line is fitted where α is 30,000 to 200,000 per cm, and no gap is given where it ends well below the cells' lowest transitions. The index is at 633 nm, from ε∞ in a finite field, with that spectrum's dispersion.", "check_against_measurements": {"summary": "Against measurements on dense films and bulk glasses of oxides and oxynitrides, this method's mean error, and its root-mean-square error in a change, were: density 1% low and 5% (45 cases); Young's modulus 18% low and 21% (29 cases); index 1% high and 3% (34 cases); dielectric constant κ 3% low and 37% (76 cases); Tauc gap 13% low and 23% (31 cases, and 1 with no value). Over amorphous materials of all sorts, they were 1% high and 2% for 50 bond lengths, and 1% high and 13% for 53 coordination numbers. No formation energy or thermal conductivity was compared.", "properties": {"density": {"bar": "met", "least_change_taken_as_resolved": "12%"}, "Young's modulus": {"bar": "missed, with an error in a change of 21% (23% among films), against a bar of 11% and 64% for predicting no change", "least_change_taken_as_resolved": "26%"}, "refractive index": {"bar": "missed, with an error in a change of 4.1% among films, against a bar of 3.5% and 19% for predicting no change", "least_change_taken_as_resolved": "7%"}, "dielectric constant κ": {"bar": "missed, with an error in a change of 37% (45% among films), against a bar of 15% and 90% for predicting no change", "least_change_taken_as_resolved": "57%"}, "Tauc gap": {"bar": "missed, with an error in a change of 23%, against a bar of 9% and 39% for predicting no change", "least_change_taken_as_resolved": "26%"}, "mean bond length": {"bar": "missed, with an error in a change of 2.7% among films, against a bar of 2% and 22% for predicting no change", "least_change_taken_as_resolved": "4%"}, "mean coordination number": {"bar": "missed, with an error in a change of 13% (15% among films), against a bar of 10% and 69% for predicting no change", "least_change_taken_as_resolved": "17%"}}}, "atoms_in_the_cell": {"Hf": 21, "O": 67, "Ta": 10}, "density_g_per_cm3": 9.111, "youngs_modulus_gpa": 125.119, "mean_coordination": 6.258, "mean_bond_length_angstrom": 2.065, "formation_energy_ev_per_atom": -3.481, "static_dielectric_constant": 18.791, "refractive_index": 2.127, "tauc_gap_ev": 4.807, "bulk_modulus_gpa": 124.929, "shear_modulus_gpa": 46.929, "electronic_dielectric_constant": 4.374, "hse06_gap_between_levels_at_gamma_ev": 4.868, "failures": [], "structure_from_the_learned_potential": {"cubic_cell_side_angstrom": 10.705, "positions_angstrom": {"Hf": [[9.485, 8.319, 8.544], [1.882, 3.304, 0.901], [8.051, 1.039, 9.941], [3.642, 1.446, 5.456], [10.074, 3.242, 3.391], [2.595, 9.501, 7.689], [8.133, 6.676, 0.507], [1.804, 9.676, 3.266], [3.969, 7.664, 4.901], [5.049, 3.467, 8.677], [3.128, 0.417, 10.574], [8.594, 9.569, 2.08], [7.08, 0.499, 4.797], [5.258, 1.225, 2.085], [5.56, 8.557, 2.417], [7.928, 7.851, 4.788], [0.316, 0.912, 8.696], [9.738, 4.363, 9.415], [5.616, 8.706, 9.976], [7.495, 4.15, 5.943], [0.008, 4.588, 6.248]], "O": [[6.44, 5.715, 1.343], [10.617, 9.047, 2.302], [4.16, 9.855, 9.06], [0.959, 6.366, 6.42], [9.628, 2.275, 9.419], [6.987, 8.54, 0.7], [2.097, 0.699, 4.334], [4.657, 6.579, 2.888], [3.763, 9.136, 3.35], [0.307, 9.83, 4.837], [8.368, 3.441, 2.376], [4.255, 1.641, 9.31], [1.638, 1.873, 10.104], [4.823, 10.269, 0.908], [5.132, 4.176, 10.593], [9.109, 4.207, 7.383], [5.116, 0.989, 4.18], [5.537, 3.285, 2.56], [3.448, 1.77, 1.364], [6.592, 10.446, 9.373], [0.421, 4.374, 0.114], [5.557, 6.662, 9.544], [5.959, 4.689, 4.734], [1.979, 9.967, 1.258], [8.066, 4.455, 10.588], [0.699, 4.939, 3.431], [1.741, 0.802, 7.102], [2.473, 8.666, 5.864], [7.25, 8.176, 8.428], [9.456, 10.326, 9.104], [6.362, 4.698, 7.687], [6.644, 1.935, 0.662], [6.698, 10.673, 6.632], [5.915, 8.338, 4.514], [6.669, 10.445, 2.702], [4.13, 10.523, 6.686], [2.882, 5.649, 10.384], [3.549, 4.729, 8.008], [4.426, 7.78, 0.746], [8.956, 6.405, 9.337], [7.668, 7.736, 2.768], [9.205, 4.525, 4.863], [1.411, 7.204, 1.295], [1.586, 7.692, 3.922], [0.546, 9.028, 7.445], [9.748, 1.383, 4.081], [4.819, 2.268, 6.916], [1.534, 10.048, 9.558], [3.338, 4.64, 1.954], [0.692, 2.944, 5.358], [3.404, 5.784, 5.008], [0.562, 7.538, 9.508], [4.94, 7.408, 6.745], [9.276, 8.116, 6.514], [0.762, 4.641, 8.218], [0.762, 2.524, 2.207], [9.89, 7.2, 4.324], [9.42, 8.458, 0.269], [7.451, 6.374, 6.15], [6.718, 2.112, 8.603], [2.877, 7.572, 8.289], [8.787, 0.434, 0.969], [8.437, 9.747, 4.3], [9.534, 6.132, 1.739], [7.491, 2.327, 5.244], [9.927, 1.08, 6.932], [3.435, 3.18, 4.512]], "Ta": [[4.451, 5.834, 0.85], [5.475, 0.595, 7.975], [0.439, 8.077, 5.734], [2.252, 5.883, 8.643], [0.29, 1.005, 5.45], [0.694, 8.648, 0.353], [6.3, 6.669, 7.685], [6.913, 3.744, 1.276], [0.302, 6.605, 2.818], [4.331, 4.648, 3.845]]}}, "structure_relaxed_by_dft": {"cubic_cell_side_angstrom": 10.651, "positions_angstrom": {"Hf": [[9.423, 8.3, 8.498], [1.871, 3.281, 0.895], [8.012, 1.067, 9.9], [3.581, 1.437, 5.449], [9.986, 3.201, 3.368], [2.591, 9.447, 7.648], [8.073, 6.64, 0.504], [1.809, 9.615, 3.248], [3.968, 7.622, 4.886], [4.999, 3.456, 8.632], [3.117, 0.421, 10.519], [8.56, 9.518, 2.06], [7.054, 0.472, 4.758], [5.217, 1.225, 2.097], [5.539, 8.519, 2.405], [7.909, 7.77, 4.747], [0.314, 0.916, 8.641], [9.688, 4.355, 9.346], [5.592, 8.69, 9.932], [7.448, 4.116, 5.935], [0.013, 4.57, 6.183]], "O": [[6.381, 5.71, 1.357], [10.581, 8.936, 2.283], [4.148, 9.819, 9.006], [0.982, 6.344, 6.498], [9.589, 2.283, 9.377], [6.97, 8.536, 0.702], [2.065, 0.694, 4.285], [4.604, 6.557, 2.894], [3.763, 9.112, 3.342], [0.294, 9.753, 4.789], [8.299, 3.44, 2.356], [4.249, 1.64, 9.285], [1.634, 1.866, 10.034], [4.81, 10.225, 0.891], [5.088, 4.155, 10.554], [9.063, 4.198, 7.33], [5.08, 0.975, 4.184], [5.478, 3.271, 2.567], [3.411, 1.768, 1.376], [6.566, 10.418, 9.343], [0.457, 4.406, 0.082], [5.56, 6.628, 9.539], [5.928, 4.694, 4.718], [1.977, 9.908, 1.248], [8.022, 4.465, 10.542], [0.708, 4.876, 3.441], [1.741, 0.812, 7.035], [2.461, 8.63, 5.825], [7.229, 8.172, 8.418], [9.403, 10.292, 9.075], [6.33, 4.676, 7.678], [6.595, 1.923, 0.656], [6.694, 10.595, 6.603], [5.913, 8.299, 4.488], [6.643, 10.392, 2.688], [4.12, 10.46, 6.641], [2.864, 5.653, 10.305], [3.502, 4.701, 7.968], [4.397, 7.77, 0.748], [8.89, 6.381, 9.257], [7.656, 7.66, 2.722], [9.134, 4.495, 4.824], [1.474, 7.157, 1.297], [1.605, 7.63, 3.911], [0.537, 9.012, 7.412], [9.635, 1.339, 4.049], [4.784, 2.263, 6.887], [1.532, 9.983, 9.506], [3.286, 4.627, 1.957], [0.66, 2.906, 5.301], [3.37, 5.757, 5.031], [0.584, 7.44, 9.446], [4.94, 7.394, 6.726], [9.224, 8.094, 6.465], [0.765, 4.51, 8.133], [0.703, 2.487, 2.152], [9.874, 7.108, 4.322], [9.391, 8.41, 0.232], [7.442, 6.337, 6.149], [6.7, 2.125, 8.541], [2.893, 7.536, 8.243], [8.768, 0.452, 0.98], [8.408, 9.656, 4.262], [9.513, 6.096, 1.706], [7.424, 2.307, 5.219], [9.849, 1.068, 6.901], [3.382, 3.165, 4.507]], "Ta": [[4.391, 5.827, 0.836], [5.463, 0.592, 7.923], [0.449, 8.028, 5.708], [2.179, 5.866, 8.56], [0.261, 0.974, 5.407], [0.715, 8.578, 0.345], [6.295, 6.639, 7.676], [6.837, 3.745, 1.26], [0.331, 6.542, 2.791], [4.288, 4.627, 3.839]]}}, "run_times": ["melt and quench on the learned potential PET-MAD-S 1.6 (with VASP's single points, to correct its pressure), 4 runs (98 atoms): 5,682 to 8,056 s each on 4 vCPUs (AMD EPYC).", "r²SCAN+rVV10 relaxation in VASP, 6 runs (98 to 102 atoms): 332 to 3,121 s each on 16 vCPUs (AMD EPYC, Intel Xeon).", "r²SCAN response to a field in VASP, 4 runs (98 to 102 atoms): 885 to 1,784 s each on 16 vCPUs (AMD EPYC, Intel Xeon).", "r²SCAN+rVV10 force constants in VASP, 4 runs (98 to 102 atoms): 463 to 785 s each on 16 vCPUs (AMD EPYC, Intel Xeon).", "r²SCAN+rVV10 elastic constants in VASP, 6 runs (98 to 102 atoms): 761 to 1,495 s each on 16 vCPUs (AMD EPYC, Intel Xeon).", "HSE06 levels in VASP, 4 runs (98 to 102 atoms): 198 to 486 s each on 16 vCPUs (AMD EPYC, Intel Xeon).", "r²SCAN optical spectrum in VASP, 4 runs (98 to 102 atoms): 645 to 809 s each on 16 vCPUs (AMD EPYC, Intel Xeon).", "melt and quench on the learned potential PET-MAD-S 1.6, 2 runs (102 atoms): 5,418 to 5,732 s each on 4 vCPUs (Intel Xeon)."]}